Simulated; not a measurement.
{"material": "amorphous SiO₂/largely crystalline HfO₂ with an oxide layer of 75% Ca and 25% Zr", "family": "dipole layers between amorphous silica and largely crystalline hafnia", "design": {"dopant": "Ca", "codopant": "Zr", "share": 25}, "added_cations_1e14_per_cm2": {"Ca": 5.44, "Zr": 1.81}, "method": "Learned potentials made this structure. NEP89 quenched the two films, and PET-MAD relaxed them, and then, with every mass set to 25 u, melted the middle of the stack at 5000 K, held it at 3200 K for 4.5 ps, cooled it to 1400 K in 9 ps and then to 100 K, and relaxed it. r²SCAN at 500 eV (PAW, Γ point, dipole correction) then relaxed it for up to 12 steps, towards 0.12 eV/Å. Atoms tagged 0 stayed where the potentials put them, and those tagged 2 moved as one body. The undoped stacks' and crystalline oxides' values were calculated beforehand in the DFT code, with the same PAW files. A threshold shift is the vacuum step of a blank, which is the same stack with a layer of HfO₂, less this stack's.", "check_against_measurements": "This method missed its check: for six elements, differences between mean shifts were 0.32 V off, where 0.25 was allowed and predicting no change gives 0.44. That supports a large change's direction, and not its size. The other quantities are unchecked. No measured shift was compared for Ca. No measured shift was compared for Zr.", "limits": "There is no silicon channel, gate metal or fixed charge, and the layer was put at the interface by hand. The potentials have no explicit long-range electrostatics. PET-MAD's energies favour large dipoles more than r²SCAN's do, so it probably exaggerates differences between layers. The slab's free faces can set its gap. The melt's height is fixed by an assumed volume for each oxide, which the added thickness mostly repeats.", "note": "This is one small glass. Its step scatters from glass to glass by 0.6 to 1.2 V, depending on the layer, so only the mean of many is a prediction. A state's shares are as the DFT code divides it among the atoms, and another division would give other shares.", "zero_of_the_shifts": "The blank only adds HfO₂ to HfO₂, which should shift nothing, yet its vacuum step lies 0.26 ± 0.05 V from that of the stack with no layer, for an unknown cause. So the zero of these shifts is unsure by about that much, and those from the blank were mostly more negative than the measured ones.", "threshold_shift_of_all_cells_V": {"mean": -0.646, "standard_error": 0.07, "cells": 127, "mean_from_the_stack_with_no_layer": -0.382}, "r2SCAN": {"vacuum_step_hafnia_less_silica_eV": -1.491, "slab_gap_eV": 3.432, "highest_filled_state_shares": {"O": 0.95, "Si": 0.04, "Hf": 0.0, "Ca": 0.01, "Zr": 0.0}, "lowest_empty_state_shares": {"O": 0.42, "Si": 0.0, "Hf": 0.57, "Ca": 0.01, "Zr": 0.0}, "threshold_shift_V": 0.575, "largest_force_left_eV_per_angstrom": 0.102, "dopants": {"Ca": {"effective_coordination_number": 4.44, "oxygen_bond_angstrom": 2.315, "share_of_its_oxygens_on_Si": 0.54, "share_of_its_oxygens_on_Hf": 0.38}, "Zr": {"effective_coordination_number": 4.82, "oxygen_bond_angstrom": 2.069, "share_of_its_oxygens_on_Si": 0.4, "share_of_its_oxygens_on_Hf": 0.4}}, "Si_O_Si_bridges": 43, "oxygens_on_one_Si": 10, "O_O_bonds": 0}, "structure_from_the_learned_potentials": {"cell_angstrom": [10.5, 10.5, 29.0], "elements": "O O O O O O O O O O Si O O Si O Si O Si Si Si O O Si O Si Si O O O O O O O O O Si Si Si Si O O O O Si Si Si Si O O O O O O Si O Si Si Si O Si Si O O O Si O O O O O O O O O Hf O O Hf O O O O Hf Hf O Hf Hf O O O O O O O Hf Hf Hf O O O Hf O O O O Hf O O O O O Hf Hf O O O O Hf O O O Hf Hf O O Hf Hf O O O Hf O Hf O O Hf Hf O Hf O Hf O O O O Ca Ca Ca Ca O O O O O Zr Ca O O Zr Ca O O", "tags": "111111010110011001101100110001111110100000001100101011010100010101000000212212122222111121121111122112211112221212222211212122112222211111212211111111111111111111", "positions_angstrom": [[8.368, 4.662, 14.692], [5.455, 4.048, 12.322], [9.895, 0.365, 11.315], [1.547, 10.234, 10.312], [9.806, 5.046, 11.256], [3.217, 4.213, 10.82], [4.453, 9.65, 6.953], [9.467, 2.732, 12.766], [8.537, 1.467, 6.504], [8.331, 7.147, 10.843], [4.165, 4.996, 11.857], [7.376, 3.233, 5.191], [0.946, 4.693, 7.193], [4.095, 0.709, 11.72], [5.442, 0.384, 10.83], [6.876, 3.673, 9.115], [5.668, 2.308, 6.716], [7.287, 0.117, 13.162], [2.241, 2.949, 10.573], [7.638, 4.477, 6.232], [7.5, 4.728, 10.154], [6.996, 2.111, 9.58], [7.037, 1.801, 5.977], [3.736, 7.984, 9.012], [10.386, 3.997, 12.314], [0.084, 10.371, 9.768], [4.227, 7.091, 6.605], [0.634, 2.072, 6.785], [2.06, 8.692, 7.086], [0.829, 0.952, 13.608], [3.053, 1.625, 10.893], [4.584, 6.268, 10.961], [8.799, 0.469, 13.749], [1.124, 3.203, 11.701], [10.481, 5.987, 15.995], [10.15, 5.696, 7.217], [7.123, 8.033, 11.574], [1.544, 3.213, 7.522], [5.978, 0.838, 9.364], [6.539, 0.26, 5.6], [0.088, 8.867, 8.919], [5.784, 6.479, 8.582], [7.687, 3.846, 7.73], [4.573, 2.698, 7.842], [5.669, 2.625, 13.21], [4.984, 7.248, 9.758], [0.469, 8.68, 7.337], [9.09, 5.178, 6.092], [6.012, 8.291, 10.409], [5.279, 3.87, 8.757], [7.614, 9.53, 11.979], [10.352, 9.984, 6.561], [3.636, 9.817, 12.366], [9.937, 1.139, 12.763], [9.738, 0.863, 8.692], [9.872, 4.755, 15.123], [5.798, 6.813, 6.975], [8.792, 5.728, 10.183], [4.536, 1.378, 8.798], [9.944, 0.983, 7.091], [3.575, 8.362, 7.423], [6.464, 7.34, 12.867], [6.461, 5.6, 6.146], [4.364, 1.719, 12.994], [6.073, 9.755, 6.816], [6.906, 1.686, 12.711], [9.519, 5.755, 8.71], [6.605, 8.215, 6.664], [3.15, 3.108, 7.182], [6.627, 10.364, 8.232], [1.504, 2.949, 9.11], [10.481, 7.232, 6.82], [4.695, 1.2, 21.991], [1.932, 7.916, 14.319], [1.192, 7.921, 23.381], [1.19, 9.175, 21.798], [10.211, 0.752, 16.311], [6.441, 5.337, 22.28], [4.747, 2.299, 17.998], [1.195, 6.45, 21.993], [6.441, 3.962, 23.751], [8.189, 9.177, 21.798], [9.942, 5.338, 22.281], [4.694, 2.67, 23.382], [6.697, 7.841, 19.348], [1.214, 3.586, 19.667], [9.954, 1.046, 18.265], [9.972, 5.081, 20.068], [8.192, 6.453, 21.991], [9.762, 7.793, 19.396], [2.954, 2.47, 19.862], [1.195, 3.924, 21.801], [2.899, 7.768, 19.934], [6.43, 10.305, 20.18], [2.938, 6.322, 18.423], [1.178, 8.865, 19.687], [2.99, 1.002, 18.335], [2.944, 1.522, 23.808], [2.942, 3.963, 23.759], [6.468, 2.516, 19.969], [8.171, 3.8, 19.568], [9.937, 1.524, 23.808], [2.944, 6.774, 23.809], [6.429, 5.044, 20.048], [2.361, 3.668, 15.202], [6.219, 6.185, 18.123], [1.276, 4.966, 18.221], [6.442, 9.214, 23.756], [8.193, 1.205, 21.982], [4.692, 6.452, 21.989], [2.968, 10.274, 20.084], [9.94, 0.087, 22.281], [4.67, 3.61, 19.74], [6.441, 6.771, 23.808], [9.942, 6.773, 23.807], [4.698, 9.176, 21.796], [4.689, 3.925, 21.8], [2.942, 0.088, 22.281], [4.595, 7.501, 18.134], [6.057, 5.899, 16.229], [1.191, 1.2, 21.998], [4.702, 8.89, 19.629], [4.694, 7.921, 23.38], [8.138, 10.358, 18.195], [2.942, 9.214, 23.75], [8.192, 2.671, 23.377], [6.425, 1.111, 18.549], [7.975, 2.396, 17.869], [8.192, 3.929, 21.795], [6.447, 1.52, 23.805], [8.191, 7.922, 23.382], [9.941, 3.965, 23.752], [6.444, 0.085, 22.28], [2.943, 5.032, 20.161], [2.644, 0.693, 16.285], [10.161, 6.145, 18.219], [8.208, 9.073, 19.732], [9.965, 10.306, 20.137], [1.192, 2.673, 23.385], [4.773, 10.296, 18.205], [2.943, 5.335, 22.285], [9.937, 9.215, 23.753], [1.279, 2.261, 17.965], [4.577, 4.924, 18.236], [10.183, 3.319, 15.788], [1.243, 9.278, 16.162], [4.396, 3.97, 16.189], [4.765, 8.602, 13.857], [8.161, 2.357, 15.393], [6.282, 10.109, 14.268], [3.079, 6.09, 16.329], [1.268, 7.565, 17.955], [3.552, 5.58, 13.254], [9.878, 2.581, 19.683], [1.311, 2.015, 15.539], [1.515, 9.436, 12.363], [1.181, 10.218, 18.256], [8.254, 5.358, 18.126], [2.095, 5.934, 14.71], [6.514, 5.492, 14.123], [5.943, 3.143, 14.709], [0.293, 4.878, 13.672]]}, "structure_after_r2SCAN": {"cell_angstrom": [10.5, 10.5, 29.0], "elements": "O O O O O O O O O O Si O O Si O Si O Si Si Si O O Si O Si Si O O O O O O O O O Si Si Si Si O O O O Si Si Si Si O O O O O O Si O Si Si Si O Si Si O O O Si O O O O O O O O O Hf O O Hf O O O O Hf Hf O Hf Hf O O O O O O O Hf Hf Hf O O O Hf O O O O Hf O O O O O Hf Hf O O O O Hf O O O Hf Hf O O Hf Hf O O O Hf O Hf O O Hf Hf O Hf O Hf O O O O Ca Ca Ca Ca O O O O O Zr Ca O O Zr Ca O O", "tags": "111111010110011001101100110001111110100000001100101011010100010101000000212212122222111121121111122112211112221212222211212122112222211111212211111111111111111111", "positions_angstrom": [[8.459, 4.546, 14.385], [5.54, 3.895, 12.048], [9.949, 0.168, 11.226], [1.642, 10.36, 10.106], [9.831, 4.92, 11.154], [3.255, 4.187, 10.641], [4.453, 9.65, 6.953], [9.559, 2.574, 12.61], [8.537, 1.467, 6.504], [8.358, 7.084, 10.864], [4.249, 4.879, 11.686], [7.376, 3.233, 5.191], [0.946, 4.693, 7.193], [4.146, 0.638, 11.706], [5.481, 0.321, 10.81], [6.876, 3.673, 9.115], [5.668, 2.308, 6.716], [7.375, 0.055, 13.06], [2.309, 2.889, 10.516], [7.638, 4.477, 6.232], [7.481, 4.732, 10.153], [6.992, 2.113, 9.581], [7.037, 1.801, 5.977], [3.736, 7.984, 9.012], [10.44, 3.871, 12.185], [0.131, 10.371, 9.694], [4.227, 7.091, 6.605], [0.634, 2.072, 6.785], [2.06, 8.692, 7.086], [0.942, 0.767, 13.41], [3.15, 1.611, 10.91], [4.617, 6.243, 10.922], [8.892, 0.358, 13.638], [1.238, 3.132, 11.672], [10.502, 5.87, 15.766], [10.15, 5.696, 7.217], [7.138, 8.003, 11.525], [1.544, 3.213, 7.522], [5.978, 0.838, 9.364], [6.539, 0.26, 5.6], [0.088, 8.867, 8.919], [5.784, 6.479, 8.582], [7.687, 3.846, 7.73], [4.573, 2.698, 7.842], [5.784, 2.546, 13.021], [4.99, 7.25, 9.74], [0.469, 8.68, 7.337], [9.09, 5.178, 6.092], [6.042, 8.278, 10.362], [5.279, 3.87, 8.757], [7.678, 9.481, 11.885], [10.352, 9.984, 6.561], [3.685, 9.741, 12.331], [10.031, 0.983, 12.64], [9.738, 0.863, 8.692], [9.932, 4.625, 14.904], [5.798, 6.813, 6.975], [8.8, 5.685, 10.165], [4.536, 1.378, 8.798], [9.944, 0.983, 7.091], [3.575, 8.362, 7.423], [6.452, 7.37, 12.825], [6.461, 5.6, 6.146], [4.487, 1.613, 12.98], [6.073, 9.755, 6.816], [7.032, 1.61, 12.566], [9.519, 5.755, 8.71], [6.605, 8.215, 6.664], [3.15, 3.108, 7.182], [6.627, 10.364, 8.232], [1.504, 2.949, 9.11], [10.481, 7.232, 6.82], [4.806, 0.879, 21.612], [1.976, 7.738, 14.025], [1.304, 7.6, 23.001], [1.301, 8.854, 21.418], [10.299, 0.546, 15.988], [6.552, 5.016, 21.901], [4.853, 2.034, 17.619], [1.306, 6.129, 21.614], [6.552, 3.641, 23.371], [8.3, 8.856, 21.418], [10.053, 5.017, 21.901], [4.805, 2.349, 23.003], [6.814, 7.573, 18.996], [1.334, 3.315, 19.289], [10.04, 0.778, 17.926], [10.08, 4.787, 19.715], [8.303, 6.132, 21.611], [9.854, 7.535, 19.054], [3.065, 2.178, 19.48], [1.306, 3.603, 21.421], [3.006, 7.495, 19.611], [6.53, 10.026, 19.796], [3.041, 6.07, 18.107], [1.291, 8.604, 19.312], [3.11, 0.723, 17.949], [3.055, 1.201, 23.429], [3.053, 3.642, 23.38], [6.571, 2.22, 19.597], [8.281, 3.513, 19.2], [10.049, 1.202, 23.428], [3.055, 6.452, 23.429], [6.539, 4.742, 19.69], [2.406, 3.505, 14.944], [6.337, 5.932, 17.806], [1.382, 4.719, 17.87], [6.553, 8.892, 23.377], [8.304, 0.884, 21.603], [4.804, 6.131, 21.61], [3.084, 9.986, 19.693], [10.051, -0.234, 21.902], [4.778, 3.319, 19.36], [6.552, 6.45, 23.428], [10.053, 6.452, 23.427], [4.809, 8.855, 21.416], [4.8, 3.604, 21.42], [3.053, -0.234, 21.901], [4.702, 7.238, 17.819], [6.162, 5.779, 15.918], [1.302, 0.879, 21.618], [4.804, 8.628, 19.265], [4.805, 7.6, 23.001], [8.248, 10.087, 17.82], [3.054, 8.893, 23.37], [8.303, 2.35, 22.997], [6.527, 0.838, 18.17], [8.081, 2.136, 17.525], [8.303, 3.608, 21.415], [6.558, 1.199, 23.426], [8.302, 7.601, 23.002], [10.052, 3.644, 23.373], [6.556, -0.236, 21.901], [3.053, 4.728, 19.796], [2.745, 0.442, 15.915], [10.259, 5.896, 17.905], [8.312, 8.806, 19.361], [10.068, 10.029, 19.767], [1.303, 2.352, 23.006], [4.883, 10.014, 17.806], [3.054, 5.014, 21.906], [10.048, 8.894, 23.374], [1.404, 2.02, 17.584], [4.693, 4.671, 17.889], [10.244, 3.187, 15.557], [1.224, 9.097, 15.779], [4.453, 3.809, 15.845], [4.82, 8.624, 13.928], [8.217, 2.265, 15.132], [6.39, 10.108, 14.208], [3.186, 5.914, 16.03], [1.377, 7.319, 17.64], [3.69, 5.346, 13.133], [9.999, 2.309, 19.313], [1.402, 1.854, 15.314], [1.614, 9.27, 12.068], [1.279, 9.976, 17.892], [8.359, 5.076, 17.783], [2.172, 5.773, 14.44], [6.603, 5.416, 13.852], [6.083, 3.123, 14.48], [0.373, 4.781, 13.497]]}, "run_times": ["melt and quench of 2 cells with the learned potential PET-MAD, 64 runs (162 atoms): 1,955 to 5,903 s each on 4 vCPUs (AMD EPYC, Intel Xeon).", "r²SCAN relaxation, 127 runs (162 atoms): 81 to 926 s each on 16 vCPUs (AMD EPYC, Intel Xeon).", "HSE06 single point, 4 runs (162 atoms): 489 to 983 s each on 16 vCPUs (AMD EPYC, Intel Xeon)."]}